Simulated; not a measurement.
{"material": "TiOs on InGaAs₂(110)", "family": "metallic compounds on III–V and II–VI semiconductors", "design": {"semiconductor": "InGaAs2", "face": "(110)", "contact": "TiOs"}, "name": "TiOs on InGaAs₂(110)", "semiconductor": "InGaAs2", "semiconductor_face": "(110)", "contact": "TiOs", "contact_structure": "relaxed from COD 1537945", "contact_space_group": "Pm-3m", "spin": "none, so any magnetic order is left out", "terminating_element": null, "segregated_element": null, "method": "Periodic cells of alternating semiconductor and contact, each with two interfaces and its own orientation of the contact, which takes the strain. The learned potential PET-MAD chose each cell's endings and arrangement. Our DFT code then relaxed all but the semiconductor's middle in r²SCAN (PAW, 480 eV). A barrier joins r²SCAN's Fermi level to the bulk's HSE06 band edges through the electrostatic potential in that middle, with spin–orbit coupling in the valence edge. It and the interface energy are means of the cell's two interfaces. The interface energy is against the bulk semiconductor and the strained contact, whose strain energy is the learned potential's, at the chemical potentials given, which are in the middle of any range that is left free, and against the pure element for any added atoms. That with no reservoir has each cell at the potentials that favour it least, of those that the two crystals allow with the difference between the two mixed elements held as given. A relaxation has settled once its forces are under 0.12 eV/Å and the next step promises under 0.03 eV, or once they are under 0.35 eV/Å and two steps have gained under 0.03 eV.", "check_against_measurements": {"summary": "This method failed its comparison with measurements on such contacts. Against 47 published barriers of cleanly laid contacts on III–V crystals, nearly all pure metals and two on an antimony-covered face, it was 0.30 eV off (root mean square), and 0.19 eV too low on average. The difference between two contacts on one crystal was 0.22 eV off, which is worse than the 0.17 eV of predicting none, though the difference between two semiconductors under one metal did beat that. These compounds, the ordered alloys and interface energies are unchecked. So these values are this method's, and aren't known to be a real contact's.", "properties": {}}, "notes": ["with one cell, the barrier is that of the arrangement found, and another search could give a different one", "arsenic's chemical potential is against its layers as r²SCAN relaxed them, which lie much further apart than in grey arsenic", "every interface is clean and at 0 K; the search lets the outer 3 to 4 Å of each crystal mix, which for a reactive metal can take up most or all of the contact, as that may be only 11 Å thick", "the search is short and can miss the lowest arrangement, and the barriers have no image lowering or band bending", "the k-mesh is shifted to leave out the zone's centre, so states at a band's very edge aren't sampled; a negative barrier means that the Fermi level lies in the band, and its size is rough", "VASP supplied the band edges' small steps from the k-mesh to the true extrema, and the spin–orbit shift", "the two mixed elements' chemical potentials differ as the energies of formation of InAs and GaAs do, or as nearly as the contact allows", "InGaAs₂ is an ordered crystal, which stands for the alloy with equal parts"], "caution": "Some of these results are doubtful; see the notes after them.", "electron_barrier_eV": -0.32, "hole_barrier_eV": 0.84, "hse06_band_gap_eV": 0.52, "interface_energy_J_per_m2": 0.97, "interface_energy_with_no_reservoir_J_per_m2": 1.89, "values_are": "means over the cells", "cells_without_a_result": 0, "barrier_standard_error_eV": 0.15, "barrier_standard_error_is": "from the difference between a cell's two interfaces", "chemical_potentials_against_the_elements_eV": {"In": -0.36, "Ga": -0.49, "As": -0.36, "Ti": -0.81, "Os": -0.81}, "cells": [{"contact_face": "(100)", "contact_strains_percent": [1.1, -3.9], "area_angstrom2": 73.8, "formula": "As37Ga18In16Os32Ti41", "electron_barrier_eV": -0.32, "hole_barrier_eV": 0.84, "interface_energy_J_per_m2": 0.97, "rough_electron_barriers_at_the_semiconductors_upper_and_lower_faces_from_the_field_in_its_middle_eV": [-0.47, -0.18], "k_mesh": [4, 2, 1], "largest_force_eV_per_angstrom": 0.097, "relaxation_settled": true, "thickest_mixed_layer_angstrom": 0.3, "contact_atoms": 73, "contact_atoms_over_3.6_angstrom_from_the_semiconductors": 46, "structure_from_the_learned_potential": {"lattice_angstrom": [[0.0, 5.92, 0.0], [-12.462, 0.0, 0.0], [1.03, -1.278, 38.15]], "species": ["Ti", "Ti", "Ti", "Ti", "Ti", "Ti", "Ti", "Ti", "Os", "Os", "Os", "Os", "Os", "Os", "Os", "Os", "Ti", "Ti", "Ti", "Ti", "Ti", "Ti", "Ti", "Ti", "As", "As", "As", "As", "Ga", "Ga", "Ga", "Ti", "As", "As", "As", "In", "In", "In", "Ga", "Ga", "Ga", "As", "As", "As", "As", "In", "As", "In", "As", "In", "Ga", "As", "Ga", "As", "Ga", "As", "As", "In", "As", "In", "As", "In", "Ga", "As", "Ga", "As", "Ga", "As", "As", "In", "As", "In", "As", "In", "Ga", "As", "Ga", "As", "Ga", "As", "As", "As", "As", "In", "In", "In", "Ga", "Ga", "Ga", "As", "As", "In", "As", "As", "As", "As", "Ti", "Ti", "Ti", "Ti", "Ti", "Ti", "Ti", "Ti", "Os", "Os", "Os", "Os", "Os", "Os", "Os", "Os", "Ti", "Ti", "Ti", "Ti", "Ti", "Ti", "Ti", "Ti", "Os", "Os", "Os", "Os", "Os", "Os", "Os", "Os", "Ti", "Ti", "Ti", "Ti", "Ti", "Ti", "Ti", "Ti", "Os", "Os", "Os", "Os", "Os", "Os", "Os", "Os"], "cartesian_positions_angstrom": [[-10.896, 0.626, -16.658], [-1.545, 0.625, -16.63], [-4.676, 0.621, -16.638], [-7.78, 0.622, -16.665], [-10.897, 3.59, -16.656], [-1.546, 3.589, -16.628], [-4.675, 3.597, -16.634], [-7.781, 3.598, -16.661], [-6.231, 2.105, -15.135], [-3.119, 2.103, -15.104], [-9.33, 2.104, -15.134], [-9.325, 5.067, -15.094], [-3.124, 5.066, -15.062], [-12.449, 5.062, -15.081], [-12.451, 2.103, -15.042], [-6.23, 5.066, -15.036], [-10.842, 0.587, -13.518], [-1.601, 0.586, -13.501], [-10.832, 3.612, -13.519], [-1.616, 3.613, -13.5], [-4.708, 0.669, -13.488], [-7.759, 0.67, -13.499], [-4.692, 3.55, -13.476], [-7.774, 3.551, -13.486], [-12.452, 2.119, -12.23], [-9.389, 2.086, -11.872], [-3.078, 2.078, -11.87], [-6.24, 2.109, -11.824], [-3.267, 5.113, -11.772], [-9.201, 5.113, -11.774], [-12.445, 5.122, -11.652], [-6.236, 5.018, -11.488], [-4.27, 4.756, -9.398], [-8.184, 4.757, -9.4], [-12.456, 4.339, -9.287], [-10.168, 2.924, -9.381], [-2.286, 2.925, -9.385], [-6.226, 2.895, -9.265], [-12.462, 5.852, -7.311], [-4.129, 5.93, -7.224], [-8.329, 5.93, -7.225], [-10.387, 1.341, -7.31], [-2.071, 1.342, -7.31], [-6.229, 1.337, -7.231], [-8.308, 4.557, -5.193], [-10.385, 2.96, -5.193], [-4.154, 4.557, -5.193], [-6.231, 2.96, -5.193], [-12.462, 4.557, -5.193], [-2.077, 2.96, -5.193], [-8.308, 0.0, -3.116], [-10.385, 1.363, -3.116], [-4.154, 0.0, -3.116], [-6.231, 1.363, -3.116], [-12.462, 0.0, -3.116], [-2.077, 1.363, -3.116], [-8.308, 4.557, -1.038], [-10.385, 2.96, -1.038], [-4.154, 4.557, -1.038], [-6.231, 2.96, -1.038], [-12.462, 4.557, -1.038], [-2.077, 2.96, -1.038], [-8.308, 0.0, 1.038], [-10.385, 1.363, 1.038], [-4.154, 0.0, 1.038], [-6.231, 1.363, 1.038], [-12.462, 0.0, 1.038], [-2.077, 1.363, 1.038], [-8.308, 4.557, 3.116], [-10.385, 2.96, 3.116], [-4.154, 4.557, 3.116], [-6.231, 2.96, 3.116], [-12.462, 4.557, 3.116], [-2.077, 2.96, 3.116], [-8.308, 0.0, 5.193], [-10.385, 1.363, 5.193], [-4.154, 0.0, 5.193], [-6.231, 1.363, 5.193], [-12.462, 0.0, 5.193], [-2.077, 1.363, 5.193], [-12.4, 4.538, 7.199], [-8.308, 4.371, 7.165], [-4.221, 4.548, 7.211], [-2.085, 3.037, 7.229], [-10.391, 2.811, 7.368], [-6.226, 2.812, 7.369], [-8.308, 5.699, 9.152], [-12.212, 5.732, 9.333], [-4.396, 5.744, 9.351], [-10.226, 1.199, 9.632], [-6.391, 1.199, 9.633], [-2.074, 3.314, 9.981], [-2.058, 0.53, 10.318], [-11.691, 3.731, 10.872], [-4.928, 3.731, 10.872], [-8.311, 3.794, 10.88], [-6.648, 5.408, 12.015], [-9.974, 5.408, 12.018], [-9.934, 2.295, 12.054], [-6.687, 2.296, 12.053], [-3.472, 5.276, 12.255], [-0.682, 5.273, 12.263], [-0.644, 2.188, 12.267], [-3.511, 2.191, 12.268], [-8.308, 3.846, 13.575], [-8.309, 0.86, 13.588], [-5.175, 3.798, 13.659], [-11.439, 3.796, 13.664], [-5.164, 0.827, 13.699], [-11.452, 0.826, 13.705], [-2.076, 3.761, 13.825], [-2.078, 0.81, 13.916], [-6.762, 5.295, 15.209], [-9.857, 5.294, 15.213], [-6.765, 2.328, 15.217], [-9.854, 2.327, 15.22], [-3.66, 2.306, 15.354], [-3.655, 5.261, 15.354], [-0.497, 2.304, 15.356], [-0.501, 5.26, 15.358], [-11.404, 0.831, 16.84], [-8.308, 0.842, 16.773], [-5.212, 0.832, 16.827], [-2.076, 0.822, 16.902], [-11.4, 3.792, 16.818], [-8.308, 3.803, 16.759], [-5.216, 3.793, 16.814], [-2.076, 3.782, 16.883], [-9.857, 5.275, 18.365], [-6.762, 5.276, 18.358], [-3.645, 5.269, 18.421], [-0.51, 5.268, 18.428], [-9.858, 2.315, 18.367], [-6.762, 2.315, 18.361], [-3.644, 2.309, 18.421], [-0.51, 2.309, 18.428], [-11.415, 0.828, 19.974], [-8.309, 0.831, 19.926], [-5.202, 0.83, 19.945], [-2.076, 0.827, 19.98], [-11.414, 3.788, 19.952], [-8.306, 3.792, 19.924], [-5.203, 3.79, 19.943], [-2.078, 3.787, 19.979]]}, "structure_relaxed_in_r2scan": {"lattice_angstrom": [[0.0, 5.92, 0.0], [-12.462, 0.0, 0.0], [1.031, -1.216, 38.078]], "species": ["Ti", "Ti", "Ti", "Ti", "Ti", "Ti", "Ti", "Ti", "Os", "Os", "Os", "Os", "Os", "Os", "Os", "Os", "Ti", "Ti", "Ti", "Ti", "Ti", "Ti", "Ti", "Ti", "As", "As", "As", "As", "Ga", "Ga", "Ga", "Ti", "As", "As", "As", "In", "In", "In", "Ga", "Ga", "Ga", "As", "As", "As", "As", "In", "As", "In", "As", "In", "Ga", "As", "Ga", "As", "Ga", "As", "As", "In", "As", "In", "As", "In", "Ga", "As", "Ga", "As", "Ga", "As", "As", "In", "As", "In", "As", "In", "Ga", "As", "Ga", "As", "Ga", "As", "As", "As", "As", "In", "In", "In", "Ga", "Ga", "Ga", "As", "As", "In", "As", "As", "As", "As", "Ti", "Ti", "Ti", "Ti", "Ti", "Ti", "Ti", "Ti", "Os", "Os", "Os", "Os", "Os", "Os", "Os", "Os", "Ti", "Ti", "Ti", "Ti", "Ti", "Ti", "Ti", "Ti", "Os", "Os", "Os", "Os", "Os", "Os", "Os", "Os", "Ti", "Ti", "Ti", "Ti", "Ti", "Ti", "Ti", "Ti", "Os", "Os", "Os", "Os", "Os", "Os", "Os", "Os"], "cartesian_positions_angstrom": [[-10.895, 0.584, -16.644], [-1.55, 0.583, -16.63], [-4.676, 0.583, -16.614], [-7.779, 0.584, -16.628], [-10.895, 3.547, -16.641], [-1.55, 3.546, -16.626], [-4.675, 3.553, -16.612], [-7.78, 3.554, -16.626], [-6.229, 2.069, -15.089], [-3.103, 2.065, -15.093], [-9.346, 2.065, -15.111], [-9.348, 5.026, -15.056], [-3.102, 5.026, -15.038], [-12.452, 5.02, -15.072], [-12.452, 2.061, -15.086], [-6.229, 5.031, -15.01], [-10.896, 0.561, -13.523], [-1.546, 0.563, -13.515], [-10.907, 3.55, -13.503], [-1.535, 3.551, -13.496], [-4.665, 0.637, -13.493], [-7.796, 0.636, -13.498], [-4.653, 3.51, -13.495], [-7.808, 3.51, -13.5], [-12.439, 1.989, -11.747], [-9.456, 2.055, -11.823], [-2.993, 2.057, -11.834], [-6.232, 2.081, -11.862], [-3.25, 5.055, -11.804], [-9.2, 5.054, -11.794], [-12.45, 5.073, -11.647], [-6.229, 4.97, -11.535], [-4.224, 4.695, -9.407], [-8.24, 4.688, -9.401], [-12.465, 4.434, -9.245], [-10.278, 2.905, -9.357], [-2.193, 2.904, -9.363], [-6.229, 2.885, -9.29], [-12.464, 5.902, -7.29], [-4.141, 5.91, -7.268], [-8.32, 5.911, -7.267], [-10.38, 1.336, -7.268], [-2.083, 1.339, -7.269], [-6.23, 1.333, -7.235], [-8.308, 4.557, -5.193], [-10.385, 2.96, -5.193], [-4.154, 4.557, -5.193], [-6.231, 2.96, -5.193], [-12.462, 4.557, -5.193], [-2.077, 2.96, -5.193], [-8.308, 0.0, -3.116], [-10.385, 1.363, -3.116], [-4.154, 0.0, -3.116], [-6.231, 1.363, -3.116], [-12.462, 0.0, -3.116], [-2.077, 1.363, -3.116], [-8.308, 4.557, -1.038], [-10.385, 2.96, -1.038], [-4.154, 4.557, -1.038], [-6.231, 2.96, -1.038], [-12.462, 4.557, -1.038], [-2.077, 2.96, -1.038], [-8.308, 0.0, 1.038], [-10.385, 1.363, 1.038], [-4.154, 0.0, 1.038], [-6.231, 1.363, 1.038], [-12.462, 0.0, 1.038], [-2.077, 1.363, 1.038], [-8.308, 4.557, 3.116], [-10.385, 2.96, 3.116], [-4.154, 4.557, 3.116], [-6.231, 2.96, 3.116], [-12.462, 4.557, 3.116], [-2.077, 2.96, 3.116], [-8.308, 0.0, 5.193], [-10.385, 1.363, 5.193], [-4.154, 0.0, 5.193], [-6.231, 1.363, 5.193], [-12.462, 0.0, 5.193], [-2.077, 1.363, 5.193], [-12.407, 4.53, 7.186], [-8.309, 4.362, 7.122], [-4.21, 4.533, 7.19], [-2.078, 2.982, 7.329], [-10.394, 2.814, 7.371], [-6.223, 2.815, 7.37], [-8.308, 5.692, 9.11], [-12.207, 5.774, 9.315], [-4.407, 5.779, 9.32], [-10.211, 1.209, 9.567], [-6.407, 1.211, 9.567], [-2.077, 3.481, 10.063], [-2.073, 0.563, 10.202], [-11.676, 3.769, 10.85], [-4.943, 3.77, 10.854], [-8.31, 3.818, 10.86], [-6.671, 5.401, 12.068], [-9.949, 5.4, 12.067], [-9.918, 2.288, 12.036], [-6.701, 2.288, 12.036], [-3.484, 5.321, 12.226], [-0.671, 5.32, 12.226], [-0.639, 2.192, 12.224], [-3.517, 2.194, 12.226], [-8.309, 3.854, 13.58], [-8.309, 0.876, 13.609], [-5.179, 3.814, 13.644], [-11.438, 3.813, 13.643], [-5.171, 0.85, 13.689], [-11.447, 0.85, 13.689], [-2.078, 3.788, 13.769], [-2.078, 0.835, 13.846], [-6.76, 5.302, 15.198], [-9.858, 5.302, 15.197], [-6.759, 2.345, 15.191], [-9.859, 2.345, 15.189], [-3.658, 2.331, 15.305], [-3.659, 5.279, 15.303], [-0.498, 2.331, 15.303], [-0.498, 5.278, 15.301], [-11.405, 0.852, 16.797], [-8.308, 0.857, 16.757], [-5.214, 0.853, 16.799], [-2.079, 0.847, 16.844], [-11.403, 3.811, 16.789], [-8.309, 3.816, 16.748], [-5.216, 3.812, 16.793], [-2.079, 3.806, 16.836], [-9.856, 5.295, 18.327], [-6.76, 5.296, 18.332], [-3.644, 5.291, 18.368], [-0.516, 5.29, 18.362], [-9.856, 2.331, 18.326], [-6.76, 2.331, 18.331], [-3.644, 2.327, 18.37], [-0.516, 2.327, 18.365], [-11.417, 0.85, 19.902], [-8.307, 0.853, 19.89], [-5.203, 0.852, 19.908], [-2.081, 0.85, 19.921], [-11.416, 3.81, 19.893], [-8.307, 3.812, 19.889], [-5.202, 3.812, 19.907], [-2.081, 3.81, 19.921]]}}], "notes_on_the_results": {"notes": ["in cell 1 the two interfaces together are rich in the semiconductor's anions, as the search could choose among a face's endings and add atoms; a real contact with fewer to draw on could have another barrier", "at electron barriers under 0.17 eV the Fermi level is inside r²SCAN's own conduction band, whose electrons may hold the barrier up", "the search could add or remove atoms at the chemical potentials given, as if from a reservoir, and the interface energy includes what that gained; had the two crystals been their only source, with pure elements left over or the alloy's proportions shifted, the same cells would give 1.89 J/m², or less if those elements reacted in turn", "the calculated gap is 0.2 to 0.4 eV narrower than the measured one"]}, "run_times": ["structure search with the learned potential PET-MAD, 3 runs (92 to 150 atoms): 399 to 501 s each on 16 vCPUs (Intel Xeon).", "r²SCAN relaxation in our DFT code (144 atoms): 509 s on 16 vCPUs (AMD EPYC).", "r²SCAN single point in our DFT code (144 atoms): 945 s on 16 vCPUs (AMD EPYC)."]}